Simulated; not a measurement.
{"formula": "W5Ge3", "space_group": "I4/mcm", "property": "electric field gradients and quadrupole couplings", "method": {"name": "r²SCAN", "program": "dft", "known_error": "In our tests on 74 crystals, 83 quadrupole couplings of various elements lay typically 10% from the measured ones, and within 25% four times in five, though small ones can be far off."}, "notes": ["The gradients are for atoms at rest. Vzz is the tensor's principal value of largest size. A coupling is the size of eQVzz/h, for the isotope's tabulated quadrupole moment Q (Stone, IAEA, INDC(NDS)-0833, 2021). A site's number counts its element's sites in the structure's order.", "Spin–orbit coupling is left out, which can move the gradients at and beside W. In our tests it moved some heavy elements' by next to nothing, and Bi's in Bi₂Se₃ by over half.", "We haven't compared a gradient at W1 and W2 with measurement, so the known error doesn't cover it."], "caution": "Some of these results are doubtful; see the notes after them.", "values": {"sites": {"W1": {"Vzz_1e21_V_per_m2": -13.1, "asymmetry": 0.0}, "W2": {"Vzz_1e21_V_per_m2": -10.5, "asymmetry": 0.71}, "Ge1": {"Vzz_1e21_V_per_m2": 9.7, "asymmetry": 0.0, "Vzz_axis": "along c (towards a neighbouring Ge)", "isotope": "73Ge", "quadrupole_coupling_size_MHz": 46.0, "highest_NQR_line_MHz": 7.66}, "Ge2": {"Vzz_1e21_V_per_m2": 11.9, "asymmetry": 0.17, "Vzz_axis": "along c", "isotope": "73Ge", "quadrupole_coupling_size_MHz": 56.3, "highest_NQR_line_MHz": 9.36}}}, "structure": {"cell": {"a": 9.822, "c": 5.012}, "sites": [["W", "4b", 0, 0.5, 0.25], ["W", "16k", 0.075, 0.2303, 0], ["Ge", "4a", 0, 0, 0.25], ["Ge", "8h", 0.1695, 0.6695, 0]], "relaxed_in": "r²SCAN", "starting_structure": "a calculated one from the Materials Project"}, "ground_state": {"method": "r²SCAN", "program": "dft", "energy_above_hull_meV_per_atom": 225, "magnetic_order": "none"}, "notes_on_the_results": {"notes": ["By Löwdin's projections, Ge1's p orbital along the axis of Vzz holds 0.86 electrons, and the two across it 1.10 each on average; Ge2's p orbital along the axis of Vzz holds 0.93 electrons, and the two across it 1.05 each on average. These counts move charge from anions to cations, so they compare only between sites with like neighbours, and to about 0.03 electron. In our tests such counts followed large changes of a gradient, but not always those of about 10%.", "At W1 and W2, a coarser mesh of k-points may change the gradient by up to a quarter, or by 0.04 × 10²¹ V/m² where it is small.", "The remaining notes are on the crystal's structure and ground state.", "Learned potentials relaxed some other structures of this formula and put them higher, and DFT didn't calculate them, so one may still be lower."]}, "run_times": {"this_property": ["r²SCAN single point with electric field gradients (16 atoms, 1,029 k-points): 15 s on 16 vCPUs (AMD EPYC).", "r²SCAN single point with electric field gradients (16 atoms, 360 k-points): 21 s on 4 vCPUs (AMD EPYC).", "r²SCAN single point (16 atoms, 360 k-points): 38 s on 4 vCPUs (AMD EPYC).", "Together these used 7.9 vCPU-minutes."]}}